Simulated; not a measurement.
{"formula": "WMoTe2S2", "space_group": "P-6m2", "property": "optical response and colour of a metal", "method": {"name": "r²SCAN+rVV10", "program": "dft", "known_error": "In our tests on 21 metals, its reflectance near 633 nm missed the measured one by 4 percentage points in the median, but by 19 to 28 in copper, TiN and AuAl₂, and in an earlier test by 38 in VN."}, "notes": ["The spectrum is that of independent particles, without local fields or spin–orbit coupling. The free electrons' damping isn't calculated, but taken as 0.1 eV. The transitions between bands are smeared by 0.1 eV, and their lifetimes, which would smooth peaks and dips, are left out.", "A reflectance is a flat surface's at normal incidence, and the colour is that of its mirror reflection in daylight. They and ε are means over polarisations. The film is free-standing and has that mean ε, and the sunlight is AM1.5G. The sphere is far smaller than the wavelength, and a value for a range is a mean over photon energy. The dip is the lowest clear local minimum from 390 to 750 nm, and its place is only rough.", "Local fields would change ε most for light polarised perpendicular to its layers."], "caution": "Some of these results are doubtful; see the notes after them.", "values": {"unscreened_plasma_energy_of_free_electrons_eV": null, "polarisation_of_plasmon_and_onset": "none, as they are those of the mean ε", "lowest_plasmon_eV": null, "interband_onset_eV": 1.08, "reflectance_percent": {"450 nm": 41, "550 nm": 39, "633 nm": 42, "650 nm": 43}, "permittivity_at_633_nm": {"ε1": 14, "ε2": 13}, "dip_in_reflectance": {"wavelength_nm": 480, "reflectance_percent": 38}, "interband_ε2": {"0.5 eV": 0.04, "0.75 eV": 0.04, "1 eV": 0.15, "1.25 eV": 5.2, "1.5 eV": 6.8, "2 eV": 11, "3 eV": 13, "5 eV": 13}, "colour_CIELAB": {"L*": 69, "a*": 2, "b*": -1, "C*": 2}, "sunlight_absorbed_by_an_opaque_piece_percent": 60, "daylight_through_a_10_nm_film_percent": 34, "width_of_hyperbolic_range_eV": 0.0, "absorption_of_a_small_sphere_in_water_um2_per_um3": {"400 to 700 nm": 6.2, "700 to 1350 nm": 1.1}, "mean_interband_ε2_from_800_to_2500_nm": 2.3}, "structure": {"cell": {"a": 3.334, "c": 13.416}, "sites": [["W", "1a", 0, 0, 0], ["Mo", "1d", "1/3", "2/3", 0.5], ["Te", "2g", 0, 0, 0.3601], ["S", "2h", "1/3", "2/3", 0.1126]], "relaxed_in": "r²SCAN+rVV10", "starting_structure": "a calculated one from the Alexandria database"}, "ground_state": {"method": "r²SCAN+rVV10", "program": "dft", "energy_above_hull_meV_per_atom": 90, "magnetic_order": "none"}, "notes_on_the_results": {"notes": ["In this method it is a semimetal, whose few free carriers depend on how the Fermi level is smeared. Their plasma energy comes out about 0.6 eV (0.7 across c and 0.0 along c), which is too rough to count as a value, and the plasmon gets none either.", "Up to 8 eV, the mean ε₂ of the transitions between bands has local peaks of 14 at 1.9 eV, 17 at 3.8 eV and 15 at 4.8 eV. It first reaches 1 at 1.08 eV.", "At 633 nm, by axis, ε is 13 + 17i across c and 14 + 3.5i along c. Depending on the polarisation, it reflects 46% across c and 34% along c, a contrast of 12 points.", "The absorption of a small sphere of it in water has no strong, clear peak between 0.5 and 5 eV, but rises to 37 μm² per μm³ by 5 eV. The sphere's plasmon needs ε₁ near −3.5 and a small ε₂.", "From 4.92 eV to 8 eV, the highest that is looked at, ε₁ is negative for one polarisation and positive for another, and that is the widest of several such stretches. But to count as hyperbolic it has to be larger in size than ε₂ in both, and no such range is 0.05 eV wide. Within that stretch it comes nearest at 6.47 eV, where ε is −3.3 + 5.9i across c and 5.0 + 9.0i along c.", "The remaining notes are on the crystal's structure and ground state.", "The ground state's bands, in r²SCAN+rVV10, touch or overlap only slightly, and that functional can close a real gap."]}, "run_times": {"this_property": ["r²SCAN+rVV10 single point with independent-particle optics (6 atoms, 676 k-points, 84 bands, k·p interpolation between the k-points): 63 s on 4 vCPUs (AMD EPYC)."]}}